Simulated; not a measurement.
{"formula": "Tl3Bi2CrTe6", "space_group": "C2/m", "property": "Bader charges", "method": {"name": "r²SCAN+rVV10, with Bader's analysis of the density", "program": "our DFT code", "known_error": "In our tests on over 100 crystals, our DFT code's and VASP's mean charges of an element differed by 0.01 e in the median, and by about 0.3 e at most, in perchlorates, where our DFT code's match a calculation with all the electrons."}, "notes": ["A Bader charge is not an oxidation state: in a salt it's usually smaller, and in an alloy it also counts how the atoms share the space.", "Our own script averages the atoms' charges, and gives any maximum of the density on a bond between two like atoms of a non-metal or metalloid to those atoms.", "Electrons between the atoms, as in an electride, count as an atom's unless the density has a maximum there.", "The values leave out spin–orbit coupling.", "The remaining notes are on the crystal's structure and ground state.", "r²SCAN+rVV10 can give a metal moments that are too large, or that the real one lacks, and can choose the wrong order."], "caution": "The crystal's structure or ground state is in some doubt; see the notes after the results.", "values": {"mean_charges_e": {"Tl": 0.45, "Bi": 0.8, "Cr": 1.05, "Te": -0.67}, "mean_basin_volumes_Å3": {"Tl": 31.8, "Bi": 26.8, "Cr": 13.0, "Te": 38.2}}, "structure": {"cell": {"a": 7.582, "b": 13.097, "c": 8.266, "beta": 107.62}, "sites": [["Tl", "2a", 0, 0, 0], ["Tl", "4g", 0, 0.3207, 0], ["Bi", "4h", 0, 0.1651, 0.5], ["Cr", "2d", 0, 0.5, 0.5], ["Te", "4i", 0.2712, 0, 0.7165], ["Te", "8j", 0.2186, 0.3493, 0.7079]], "relaxed_in": "r²SCAN+rVV10", "starting_structure": "a calculated one from the Alexandria database"}, "ground_state": {"method": "r²SCAN+rVV10", "program": "our DFT code", "energy_above_hull_meV_per_atom": 25, "magnetic_order": "ferromagnetic", "kind_of_order_is_decided_in_this_method": false}, "notes_on_the_results": {"notes": ["The remaining notes are on the crystal's structure and ground state.", "The magnetic order is undecided, since the lowest states are too close to rank with confidence.", "The ground state's bands, in r²SCAN+rVV10, touch or overlap only slightly, and that functional can close a real gap.", "Spin–orbit coupling takes the ground state's density of states at the Fermi level from 0.03 to 0.08 per eV per atom."]}, "run_times": {"this_property": ["Our DFT code, r²SCAN+rVV10 single point with Bader charges (12 atoms, 294 k-points, spin-polarised): 46 s on 16 vCPUs (AMD EPYC)."]}}